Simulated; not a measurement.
{"formula": "BS", "space_group": "R-3m", "property": "point defect", "of": {"defect": "interstitial H"}, "method": {"name": "HSE06 supercell at one k-point, with the atoms held where r²SCAN+rVV10 left them after a search in PBEsol, and corrected for its size", "program": "VASP 6.6.1, with our DFT code for the band gap and the permittivities, and pydefect 0.10.1 for the correction", "known_error": "Hydrogen's levels were 0.09 eV from measured ones on average in eight semiconductors."}, "notes": ["Charges from +1 to −1 were calculated, in a supercell of 64 atoms whose images lie 9.8 Å apart. There, at one mean-value k-point, away from Γ, VASP relaxed eleven defect structures with PBEsol, and then, with r²SCAN+rVV10, the best at each charge that the defect held. A relaxation stops, often at its first step in the second functional, once it is predicted to gain under 4 meV more in the first or 8 meV in the second, and that gain is counted. One that runs out of steps may have up to 50 meV left. The size correction (after Kumagai and Oba) uses a static permittivity of 4.0 to 7.6 by axis.", "Only the nearest neighbours are listed, so longer bonds may be left out.", "The remaining notes are on the crystal's structure and ground state.", "The gap in r²SCAN+rVV10 is typically 20 to 30% too narrow, by our tests."], "caution": "Some of these results are doubtful; see the notes after them.", "values": {"host_band_gap_eV": 2.96, "stable_charges": [1, -1], "further_charges_may_be_stable": true, "transition_levels": [{"charges": "+1/-1", "above_valence_band_eV": 1.67, "below_conduction_band_eV": 1.28}]}, "structure": {"cell": {"a": 3.05, "c": 20.446}, "sites": [["B", "6c", 0, 0, 0.0415], ["S", "6c", 0, 0, 0.251]], "relaxed_in": "r²SCAN+rVV10", "starting_structure": "a calculated one from the Open Quantum Materials Database"}, "ground_state": {"method": "r²SCAN+rVV10", "program": "our DFT code", "energy_above_hull_meV_per_atom": 0, "magnetic_order": "none"}, "notes_on_the_results": {"notes": ["VASP then ran HSE06 on three of the defect's structures and on the perfect cell, with the atoms held. Those are the states that were stable in r²SCAN or might become so, and the hybrid hasn't tested any other charge. The valence-band top is the perfect cell's highest level, moved by r²SCAN's step from its k-point to the true top, and the gap of 3.0 eV is HSE06's by our DFT code.", "As the Fermi level rises through the gap, the defect's charge goes from +1 to −1. (+1/−1) lies 1.67 eV above the valence-band top and 1.28 eV below the conduction-band bottom. It takes more than one electron at once, but there the charge 0 lies 0.04 eV higher, so near that a negative U isn't shown.", "Counting from the valence-band top, the study from r²SCAN+rVV10's energies, in the same gap, has (+1/0) at 1.57 eV; (0/−1) at 1.72 eV.", "At a charge of +1, it has 1 S at 1.36 Å. At a charge of −1, it has 1 B at 1.19 Å.", "HSE06 often makes so wide a gap too narrow, by a few tenths of an eV or, in the widest, by over 2 eV, so levels may lie further from one edge or both than is given, and one just inside the true gap may be missed."]}, "run_times": {"this_property": ["Our DFT code, r²SCAN single point, 2 runs (4 atoms): 2 s (200 k-points) and 3 s (722 k-points) on 4 vCPUs (Intel Xeon 6975P-C).", "Our DFT code, r²SCAN single point with band energies, 3 runs (4 atoms): from 5 s (200 k-points, bands at 34 k-points) to 12 s (200 k-points, bands at 105 k-points) on 4 vCPUs, summing to 22 s.", "Our DFT code, HSE06 single point with band energies (4 atoms, 200 k-points, bands at 3 k-points): 14 s on 16 vCPUs (AMD EPYC).", "Our DFT code, r²SCAN DFPT Γ-point phonons, permittivity and Born charges with their ground state (4 atoms, 200 k-points, further k-points of its own for the field's response): 16 s on 4 vCPUs (AMD EPYC).", "pydefect, finite-size charge corrections, 13 runs: 2 to 3 s each on 4 vCPUs (AMD EPYC), summing to 33 s.", "Its runs, timed or not, include those on the perfect crystal, and the semilocal search for the defect's structures."]}}